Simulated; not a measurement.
{"formula": "Fe3Ni4Rh", "space_group": "Pmma", "property": "Bader charges", "method": {"name": "r²SCAN, with Bader's analysis of the density", "program": "our DFT code", "known_error": "In our tests on over 100 crystals, our DFT code's and VASP's mean charges of an element differed by 0.01 e in the median, and by about 0.3 e at most, in perchlorates, where our DFT code's match a calculation with all the electrons."}, "notes": ["Sites are numbered by element in the order of the structure's list, and are given only where an element's atoms differ by 0.05 e or more.", "A Bader charge is not an oxidation state: in a salt it's usually smaller, and in an alloy it also counts how the atoms share the space.", "Our own script averages the atoms' charges, and gives any maximum of the density on a bond between two like atoms of a non-metal or metalloid to those atoms.", "Electrons between the atoms, as in an electride, count as an atom's unless the density has a maximum there.", "The remaining notes are on the crystal's structure and ground state.", "r²SCAN puts the magnetic metals Cr, Fe and Co too low in energy beside many of their compounds, so one that has been made can seem unstable, most of all where that element is among its competing phases.", "r²SCAN can give a metal moments that are too large, or that the real one lacks, and can choose the wrong order."], "caution": "The crystal's structure or ground state is in some doubt; see the notes after the results.", "values": {"mean_charges_e": {"Fe": 0.42, "Ni": -0.19, "Rh": -0.51}, "charges_of_unlike_sites_e": {"Fe1": 0.45, "Fe2": 0.36, "Fe3": 0.46}, "mean_basin_volumes_Å3": {"Fe": 10.6, "Ni": 11.4, "Rh": 14.9}}, "structure": {"cell": {"a": 8.304, "b": 5.057, "c": 4.396}, "sites": [["Fe", "2a", 0, 0, 0], ["Fe", "2e", 0.25, 0, 0.3405], ["Fe", "2f", 0.25, 0.5, 0.335], ["Ni", "4h", 0, 0.2473, 0.5], ["Ni", "4k", 0.25, 0.249, 0.8285], ["Rh", "2b", 0, 0.5, 0]], "relaxed_in": "r²SCAN", "starting_structure": "a calculated one from the Alexandria database"}, "ground_state": {"method": "r²SCAN", "program": "our DFT code", "energy_above_hull_meV_per_atom": 62, "magnetic_order": "ferromagnetic"}, "notes_on_the_results": {"notes": ["The remaining notes are on the crystal's structure and ground state.", "The ground state leaves out spin–orbit coupling, which is strong on Rh, and can change or remove the moments, and with them the order and any gap."]}, "run_times": {"this_property": ["Our DFT code, r²SCAN single point with Bader charges (16 atoms, 448 k-points, spin-polarised): 96 s on 16 vCPUs (Intel Xeon)."]}}